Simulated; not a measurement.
{"formula": "Sr4HfO6", "space_group": "R-3c", "property": "quasiparticle band gap", "method": {"name": "G₀W₀ from r²SCAN, without phonons or spin–orbit coupling, but for the values that name the coupling", "program": "dft", "known_error": "In our tests on 47 oxides of early transition metals, G₀W₀ from r²SCAN was nearly always too wide: by 0.3 eV on average against ten band gaps, and by 1.2 against 37 edges of absorption. With Ti, V or Cr that is probably partly because our basis is incomplete."}, "notes": ["For the gap with spin–orbit coupling, each band edge is moved as the coupling moves it in r²SCAN.", "Excitons absorb light below this gap: by some tens of meV in a covalent semiconductor, by up to several tenths of an eV in an oxide, and by 1 to 4 eV where molecular ions or separate groups, such as NO₂⁻ or VO₄³⁻, hold them.", "The DFT code gives the quasiparticle levels, and our own scripts extrapolate them in plane waves and k-points and interpolate them onto a denser mesh of k-points.", "Coordinates of k are in the reciprocal axes of the conventional cell."], "caution": "Some of these results are doubtful; see the notes after them.", "values": {"band_gap_eV": 6.0, "gap_type": "direct, or nearly so", "valence_top_at": "Γ", "conduction_bottom_at": "Γ", "least_direct_gap_eV": 6.0, "numerical_error_eV": 0.09, "quasiparticle_weight_at_valence_top": 0.77, "quasiparticle_weight_at_conduction_bottom": 0.84, "gap_between_the_same_states_in_r²SCAN_eV": 4.45, "gap_between_the_same_states_with_bare_exchange_eV": 13.6, "band_gap_with_spin_orbit_eV": 5.95, "least_direct_gap_with_spin_orbit_eV": 5.95}, "structure": {"cell": {"a": 9.924, "c": 12.12}, "sites": [["Sr", "6a", 0, 0, 0.25], ["Sr", "18e", 0.3572, 0, 0.25], ["Hf", "6b", 0, 0, 0], ["O", "36f", 0.0271, 0.1838, 0.3984]], "relaxed_in": "r²SCAN", "starting_structure": "a calculated one from the Alexandria database"}, "ground_state": {"method": "r²SCAN", "program": "dft", "energy_above_hull_meV_per_atom": 66, "band_gap_eV": 4.33, "band_gap_with_spin_orbit_eV": 4.29, "magnetic_order": "none"}, "notes_on_the_results": {"notes": ["Other k-points, in another valley or along a flat band, lie so near an edge in energy that whether the gap is direct is too close to tell. Taken at face value, the valence band is about as high at the zone-boundary point k = (0, 1, 0.5) as at Γ.", "In r²SCAN the conduction-band bottom lies elsewhere, at the zone-boundary point k = (0.5, 0.5, 0). G₀W₀ puts the band there 0.11 eV above its own bottom.", "On 16 k-points, with the screening and the empty bands cut off at 100 eV, G₀W₀'s gap is an unconverged 5.49 eV. Extrapolating the mesh, from 8 and 16 points, changes that by 0.00 eV. Extrapolating the basis, by runs with harder PAW files and cutoffs of up to 260 eV on a coarser mesh, and by a remainder that is fitted to higher cutoffs in small cells, changes it by +0.50 eV. The numerical error is about ±0.09 eV, mostly from the basis."]}, "run_times": {"this_property": ["G₀W₀@r²SCAN quasiparticle energies with their ground state, 3 runs (22 atoms): from 27 s (4 k-points, 885 bands, 100 eV screening cutoff) to 52 s (2×2×2 k-mesh, 885 bands, 100 eV screening cutoff) on 4 vCPUs (Intel Xeon), summing to 2.1 min.", "G₀W₀@r²SCAN quasiparticle energies with their ground state, 2 runs (22 atoms): 30 s (16 k-points, 885 bands, 100 eV screening cutoff) and 45 s (4 k-points, 1,761 bands, 165 eV screening cutoff) on 16 vCPUs (AMD EPYC).", "G₀W₀@r²SCAN quasiparticle energies with their ground state (22 atoms, 4 k-points, 3,383 bands, 260 eV screening cutoff): 57 s on 60 vCPUs (AMD EPYC).", "r²SCAN single point with band energies (22 atoms, 32 k-points, bands at 2 k-points): 11 s on 4 vCPUs (AMD EPYC).", "r²SCAN+SOC single point with band energies (22 atoms, 32 k-points, with a search for the band edges over many further k-points): 21 s on 16 vCPUs (AMD EPYC).", "Together these used 92 vCPU-minutes."]}}